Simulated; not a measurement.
{"series": "recombinative desorption, as the cover of the other sites changes (reaction: H* + H* → H₂(g); crystal: Si; face: (001)-2×1; a guest atom: with one Ga atom just under the site; at neighbouring atoms of two dimers in one row (Si–H and Si–H))", "what_changes": "the cover of the other sites", "about": "These values are gathered from the members' own records, and the series may have further members that aren't given here. A pair of members is compared in the methods that have both. The methods disagree on it if two put it in opposite orders, each by more than any stated margin, and it's otherwise too close to tell if one is within that margin. Signs are counted likewise. A percentage is null where the mean size is within the margin. Agreement between methods doesn't show that they're right.", "quantities": [{"quantity": "the barrier from the lowest earlier minimum on the surface to the saddle, in eV", "methods_and_checks": ["Plane-wave PAW DFT on slabs in the DFT code, with no zero-point terms. A learned potential proposed the structures, r²SCAN+rVV10 converged them, and any other method is a single point on those. This sort of step missed our check against measurements. Against 6 measured barriers to the desorption of H₂ from Si, Ge and diamond, and of HCl and HBr from Ge, with zero-point terms added and the lowest of our mechanisms for each, r²SCAN+rVV10 was off by 0.33 eV on average (15% of their mean size), and too high in 4. On the same structures the error was 0.34 eV (15%) in HSE06-D3(BJ), 0.43 eV (19%) in rev-vdW-DF2, 0.49 eV (21%) in RPBE. Of 8 differences over 0.3 eV between those cases, r²SCAN+rVV10 had the right sign in 8, and was off by 0.63 eV (39%) on average. Most of the references rest on desorption peaks with an assumed prefactor, and are uncertain by about 15%. The largest misses, on diamond, are each for one mechanism. RPBE has no dispersion term, so can put a state that dispersion binds, as it does a large adsorbed molecule, far too high. The methods' agreement is therefore also counted without it."], "members": [{"member": "H", "note": "The program warned of one of its states in HSE06-D3(BJ).", "r²SCAN+rVV10": 2.01, "HSE06-D3(BJ)": 1.88, "rev-vdW-DF2": 1.85, "RPBE": 1.91}, {"member": "none", "note": "Its own record lists a doubt. In one of its states a bare dimer is flat, and the methods disagree on what that costs.", "r²SCAN+rVV10": 2.17, "HSE06-D3(BJ)": 2.12, "rev-vdW-DF2": 1.91, "RPBE": 1.96}], "agreement": {"margin": 0.03, "all methods but RPBE": {"on_each_member's_sign": {"agree": 2, "disagree": 0}, "on_each_pair's_order": {"agree": 1, "disagree": 0}}, "all methods": {"on_each_member's_sign": {"agree": 2, "disagree": 0}, "on_each_pair's_order": {"agree": 1, "disagree": 0}}, "HSE06-D3(BJ) against r²SCAN+rVV10": {"on_each_member's_sign": {"agree": 2, "disagree": 0}, "on_each_pair's_order": {"agree": 1, "disagree": 0}, "mean_difference": -0.09, "mean_absolute_difference_as_percent_of_the_mean_size": 4.3, "mean_absolute_difference_in_changes_between_members_as_percent_of_their_mean_size": 50.0}, "rev-vdW-DF2 against r²SCAN+rVV10": {"on_each_member's_sign": {"agree": 2, "disagree": 0}, "on_each_pair's_order": {"agree": 1, "disagree": 0}, "mean_difference": -0.21, "mean_absolute_difference_as_percent_of_the_mean_size": 10.0, "mean_absolute_difference_in_changes_between_members_as_percent_of_their_mean_size": 62.5}, "RPBE against r²SCAN+rVV10": {"on_each_member's_sign": {"agree": 2, "disagree": 0}, "on_each_pair's_order": {"agree": 1, "disagree": 0}, "mean_difference": -0.155, "mean_absolute_difference_as_percent_of_the_mean_size": 7.4, "mean_absolute_difference_in_changes_between_members_as_percent_of_their_mean_size": 68.8}}}, {"quantity": "the largest rise on the whole way from the reactants to the products, any desorption included, in eV", "methods_and_checks": ["Plane-wave PAW DFT on slabs in the DFT code, with no zero-point terms. A learned potential proposed the structures, r²SCAN+rVV10 converged them, and any other method is a single point on those. This sort of step missed our check against measurements. Against 6 measured barriers to the desorption of H₂ from Si, Ge and diamond, and of HCl and HBr from Ge, with zero-point terms added and the lowest of our mechanisms for each, r²SCAN+rVV10 was off by 0.33 eV on average (15% of their mean size), and too high in 4. On the same structures the error was 0.34 eV (15%) in HSE06-D3(BJ), 0.43 eV (19%) in rev-vdW-DF2, 0.49 eV (21%) in RPBE. Of 8 differences over 0.3 eV between those cases, r²SCAN+rVV10 had the right sign in 8, and was off by 0.63 eV (39%) on average. Most of the references rest on desorption peaks with an assumed prefactor, and are uncertain by about 15%. The largest misses, on diamond, are each for one mechanism. RPBE has no dispersion term, so can put a state that dispersion binds, as it does a large adsorbed molecule, far too high. The methods' agreement is therefore also counted without it."], "members": [{"member": "H", "note": "The program warned of one of its states in HSE06-D3(BJ).", "r²SCAN+rVV10": 2.01, "HSE06-D3(BJ)": 1.88, "rev-vdW-DF2": 1.85, "RPBE": 1.91}, {"member": "none", "note": "Its own record lists a doubt. In one of its states a bare dimer is flat, and the methods disagree on what that costs.", "r²SCAN+rVV10": 2.17, "HSE06-D3(BJ)": 2.12, "rev-vdW-DF2": 1.91, "RPBE": 1.96}], "agreement": {"margin": 0.03, "all methods but RPBE": {"on_each_member's_sign": {"agree": 2, "disagree": 0}, "on_each_pair's_order": {"agree": 1, "disagree": 0}}, "all methods": {"on_each_member's_sign": {"agree": 2, "disagree": 0}, "on_each_pair's_order": {"agree": 1, "disagree": 0}}, "HSE06-D3(BJ) against r²SCAN+rVV10": {"on_each_member's_sign": {"agree": 2, "disagree": 0}, "on_each_pair's_order": {"agree": 1, "disagree": 0}, "mean_difference": -0.09, "mean_absolute_difference_as_percent_of_the_mean_size": 4.3, "mean_absolute_difference_in_changes_between_members_as_percent_of_their_mean_size": 50.0}, "rev-vdW-DF2 against r²SCAN+rVV10": {"on_each_member's_sign": {"agree": 2, "disagree": 0}, "on_each_pair's_order": {"agree": 1, "disagree": 0}, "mean_difference": -0.21, "mean_absolute_difference_as_percent_of_the_mean_size": 10.0, "mean_absolute_difference_in_changes_between_members_as_percent_of_their_mean_size": 62.5}, "RPBE against r²SCAN+rVV10": {"on_each_member's_sign": {"agree": 2, "disagree": 0}, "on_each_pair's_order": {"agree": 1, "disagree": 0}, "mean_difference": -0.155, "mean_absolute_difference_as_percent_of_the_mean_size": 7.4, "mean_absolute_difference_in_changes_between_members_as_percent_of_their_mean_size": 68.8}}}, {"quantity": "the reaction energy, in eV", "methods_and_checks": ["Plane-wave PAW DFT on slabs in the DFT code, with no zero-point terms. A learned potential proposed the structures, r²SCAN+rVV10 converged them, and any other method is a single point on those. This sort of step missed our check against measurements. Against 6 measured barriers to the desorption of H₂ from Si, Ge and diamond, and of HCl and HBr from Ge, with zero-point terms added and the lowest of our mechanisms for each, r²SCAN+rVV10 was off by 0.33 eV on average (15% of their mean size), and too high in 4. On the same structures the error was 0.34 eV (15%) in HSE06-D3(BJ), 0.43 eV (19%) in rev-vdW-DF2, 0.49 eV (21%) in RPBE. Of 8 differences over 0.3 eV between those cases, r²SCAN+rVV10 had the right sign in 8, and was off by 0.63 eV (39%) on average. Most of the references rest on desorption peaks with an assumed prefactor, and are uncertain by about 15%. The largest misses, on diamond, are each for one mechanism. RPBE has no dispersion term, so can put a state that dispersion binds, as it does a large adsorbed molecule, far too high. The methods' agreement is therefore also counted without it."], "members": [{"member": "H", "note": "The program warned of one of its states in HSE06-D3(BJ).", "r²SCAN+rVV10": 1.52, "HSE06-D3(BJ)": 1.33, "rev-vdW-DF2": 1.46, "RPBE": 1.35}, {"member": "none", "note": "Its own record lists a doubt. In one of its states a bare dimer is flat, and the methods disagree on what that costs.", "r²SCAN+rVV10": 1.96, "HSE06-D3(BJ)": 1.86, "rev-vdW-DF2": 1.52, "RPBE": 1.39}], "agreement": {"margin": 0.03, "all methods but RPBE": {"on_each_member's_sign": {"agree": 2, "disagree": 0}, "on_each_pair's_order": {"agree": 1, "disagree": 0}}, "all methods": {"on_each_member's_sign": {"agree": 2, "disagree": 0}, "on_each_pair's_order": {"agree": 1, "disagree": 0}}, "HSE06-D3(BJ) against r²SCAN+rVV10": {"on_each_member's_sign": {"agree": 2, "disagree": 0}, "on_each_pair's_order": {"agree": 1, "disagree": 0}, "mean_difference": -0.145, "mean_absolute_difference_as_percent_of_the_mean_size": 8.3, "mean_absolute_difference_in_changes_between_members_as_percent_of_their_mean_size": 20.5}, "rev-vdW-DF2 against r²SCAN+rVV10": {"on_each_member's_sign": {"agree": 2, "disagree": 0}, "on_each_pair's_order": {"agree": 1, "disagree": 0}, "mean_difference": -0.25, "mean_absolute_difference_as_percent_of_the_mean_size": 14.4, "mean_absolute_difference_in_changes_between_members_as_percent_of_their_mean_size": 86.4}, "RPBE against r²SCAN+rVV10": {"on_each_member's_sign": {"agree": 2, "disagree": 0}, "on_each_pair's_order": {"agree": 1, "disagree": 0}, "mean_difference": -0.37, "mean_absolute_difference_as_percent_of_the_mean_size": 21.3, "mean_absolute_difference_in_changes_between_members_as_percent_of_their_mean_size": 90.9}}}]}